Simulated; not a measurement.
{"formula": "SmPd2Al3", "space_group": "P6/mmm", "property": "sound speeds, the Debye temperature, and rough estimates of the thermal conductivity", "method": {"name": "Christoffel's equation for sound, starting from the crystal as relaxed in PBE", "program": "dft", "run_in": "PBE", "by_quantity": ["Debye temperature, longitudinal speed of sound, transverse speed of sound: PBE, from the elastic constants"], "in_general": "The elastic constants, from strained cells in the ground state's own method, give the speeds and the Debye temperature. Cahill's model gives the conductivity of a glass, and Slack's formula a rough one for the crystal, with no scattering calculated and the anharmonicity guessed from Poisson's ratio. In our test on 51 measured crystals, with r²SCAN's elastic constants, Slack's was typically off by a factor of 2.6, either way. The ground state's own program gives the stresses. Our own scripts fit the elastic constants to them, and apply the published formulas.", "caveats": ["Our PAW files hold the 4f electrons of Sm in the core, as those of a trivalent ion, so its 4f moments and levels are left out unless a method treats that shell by name."]}, "values": {"longitudinal_sound_speed_of_a_polycrystal_in_km/s": 5.31, "shear_sound_speed_of_a_polycrystal_in_km/s": 2.97, "Debye_mean_of_the_sound_speeds_in_km/s": 3.3, "highest_sound_speed_in_any_direction_in_km/s": 5.8, "lowest_sound_speed_in_any_direction_in_km/s": 2.84, "acoustic_impedance_of_a_polycrystal_in_MRayl": 36.0, "Debye_temperature_from_the_elastic_constants_in_K": 374, "least_lattice_thermal_conductivity_at_300_K_by_Cahill's_model_in_W/(m_K)": 0.82, "lattice_thermal_conductivity_at_300_K_by_Slack's_formula_in_W/(m_K)": null}, "structure": {"cell": {"a": 5.446, "c": 4.231}, "sites": [["Sm", "1a", 0, 0, 0], ["Pd", "2c", "1/3", "2/3", 0], ["Al", "3g", 0.5, 0, 0.5]], "relaxed_in": "PBE", "starting_structure": "a measured one from the Crystallography Open Database"}, "notes_on_the_results": {"notes": ["Sound, from the elastic constants by the DFT code's PBE: in a polycrystal 5.31 km/s lengthwise and 2.97 in shear, from a bulk modulus of 112 GPa, a shear modulus of 59.8 GPa and a density of 6.79 g/cm³. Its acoustic impedance is 36.0 MRayl.", "The three waves' speeds in km/s are 5.12, 3.00 and 2.84 along a; 5.80, 3.00 and 3.00 along c. Over all directions they range from 2.84 to 5.80.", "Debye temperature: 374 K, from a mean speed of 3.30 km/s, which is over the single crystal's directions and weights the slowest waves most.", "Cahill's model gives 0.82 W/(m K) at 300 K for the conductivity that its lattice would have as a glass, which is roughly the least that it could have.", "In PBE it is a metal, whose electrons carry and scatter heat, so Slack's estimate is left out."]}, "run_times": {"this_calculation": ["PBE relaxation in a fixed cell for the elastic constants, 4 runs (6 atoms, 2,704 k-points): from 5 s (1 step) to 17 s (3 steps) on 16 vCPUs, summing to 45 s."]}}